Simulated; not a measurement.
{"formula": "Zr3Cu4Ga2", "space_group": "C2/m", "property": "relaxed structure and formation energy", "method": {"name": "r²SCAN", "program": "dft", "known_error": "On alloys and other crystals with few anions or none in our tests, it missed measured formation enthalpies by 0.05 eV per atom and volumes by 1.5% on average. Its competing phases and elements may have used any of our builds. Put on one zero, their energies agreed within 0.13 meV per atom in nine of ten, but about one magnetic run in fifty ended in another state."}, "notes": ["A learned potential took the relaxation's first steps, and DFT finished it. No distortion of lower symmetry was looked for, except any that an order of spins or orbitals brings, so the crystal may be unstable against one.", "The hull is built from a list of measured and predicted phases of these elements, in the same method. Most of those were relaxed by a learned potential and then loosely by DFT, which in a few left the potential's cell as it was.", "In our tests the cohesive energies of 22 transition metals missed by 0.4 eV per atom on average, and a compound carries its elements' errors in proportion.", "The states at the Fermi level are averaged over about 0.1 eV.", "A label such as Zr1 counts that element's sites, in the structure's order.", "The formation energy is relative to ω-Zr (lower in r²SCAN than its usual form), fcc Cu and α-Ga.", "Our list of phases has no other structure of this formula, so none was compared."], "structure": {"cell": {"a": 9.708, "b": 4.174, "c": 7.978, "beta": 115.85}, "sites": [["Zr", "2a", 0, 0, 0], ["Zr", "4i", 0.3424, 0, 0.3201], ["Cu", "4i", 0.0862, 0, 0.4207], ["Cu", "4i", 0.291, 0, 0.957], ["Ga", "4i", 0.3783, 0, 0.7136]], "relaxed_in": "r²SCAN", "before_relaxation": {"source": "a calculated one from the Alexandria database", "space_group": "C2/m", "cell": {"a": 9.774, "b": 4.224, "c": 8.053, "beta": 116.46}, "sites": [["Zr", "2a", 0, 0, 0], ["Zr", "4i", 0.3424, 0, 0.3209], ["Cu", "4i", 0.0841, 0, 0.4181], ["Cu", "4i", 0.29, 0, 0.9559], ["Ga", "4i", 0.379, 0, 0.7145]]}}, "values": {"formation_energy_eV_per_atom": -0.357, "energy_above_hull_meV_per_atom": 59, "cohesive_energy_eV_per_atom": 4.62, "band_gap_eV": 0.0, "states_at_fermi_level_per_eV_per_atom": 0.6, "unenhanced_sommerfeld_coefficient_mJ_per_K2_per_mol_of_atoms": 1.4, "density_g_per_cm3": 7.62, "volume_Å3_per_atom": 16.16, "magnetic_order": "none", "dimensions_of_bonding": 3, "is_polar": false, "nearest_neighbours_Å": {"Cu–Ga": 2.43, "Zr–Cu": 2.72}, "neighbours": {"Zr1": "8 Cu (4 at 2.83, 2 at 2.99 and 2 at 3.09 Å), 4 Ga at 2.94 Å and 2 Zr at 3.19 Å", "Zr2": "8 Cu at 2.72 to 2.99 Å, 4 Ga (1 at 2.84, 2 at 2.92 and 1 at 3.00 Å) and 2 Zr at 3.15 and 3.19 Å", "Cu1": "3 Ga (2 at 2.44 and 1 at 2.78 Å), 1 Cu at 2.50 Å and 6 Zr at 2.80 to 3.09 Å", "Cu2": "2 Ga at 2.43 and 3.14 Å, 2 Cu at 2.44 Å and 6 Zr at 2.72 to 2.99 Å", "Ga": "5 Cu (3 at 2.43 to 2.44, 1 at 2.78 and 1 at 3.14 Å) and 6 Zr at 2.84 to 3.00 Å"}, "shortest_distances_of_other_pairs_Å": {"Ga–Ga": 3.84}, "lowest_mixture_of_other_formulas": [{"formula": "Zr14Cu51", "space_group": "P-6", "share_of_atoms": 0.516, "formation_energy_eV_per_atom": -0.176, "structure_is_from": "the Materials Project"}, {"formula": "ZrGa", "space_group": "I4_1/amd", "share_of_atoms": 0.365, "formation_energy_eV_per_atom": -0.724, "structure_is_from": "the Materials Project"}, {"formula": "ZrCuGa", "space_group": "P-6m2", "share_of_atoms": 0.119, "formation_energy_eV_per_atom": -0.512, "structure_is_by_analogy": true}], "energy_above_that_mixture_meV_per_atom": 59}, "notes_on_the_results": {"notes": ["No lower state came from starting with parallel or opposed spins. The first, coarse run had moments, which died in the relaxation."]}, "run_times": {"relaxation_and_ground_state": ["The learned potential PET-MAD, first guess at the structure, which DFT may not use (9 atoms): 11 s on 4 vCPUs (AMD EPYC).", "r²SCAN single point, 4 runs (9 atoms): from 14 s (240 k-points, light settings) to 22 s (72 k-points, spin-polarised) on 4 vCPUs (AMD EPYC), summing to 64 s.", "r²SCAN single point, 9 runs: from 9 s (9 atoms, 240 k-points, spin-polarised, light settings) to 37 s (18 atoms, 120 k-points, spin-polarised, light settings) on 16 vCPUs (AMD EPYC), summing to 2.4 min.", "r²SCAN relaxation, 2 runs (9 atoms, 288 k-points, spin-polarised, 6 steps): 37 to 38 s each on 16 vCPUs (AMD EPYC).", "r²SCAN single point with band energies (9 atoms, 300 k-points, bands at 432 k-points): 21 s on 16 vCPUs (AMD EPYC).", "Together these used 69 vCPU-minutes."]}}